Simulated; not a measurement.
{"formula": "NaSr2AcS4", "space_group": "P2/m", "property": "spin–orbit splittings at the band edges", "method": {"name": "r²SCAN with spin–orbit coupling", "program": "dft", "known_error": "In our tests on 11 semiconductors with no atom heavier than tellurium, r²SCAN's split-off energies were typically 5% under the measured ones (in Carrier and Wei, arXiv:cond-mat/0403409), while its gaps are usually too narrow, and its spin splittings have had only one test against measurement (Sakano et al., arXiv:1205.3005)."}, "notes": ["The bands, and so the gap, were made self-consistent with spin–orbit coupling, with no atom moved.", "The crystal has an inversion, which with time reversal keeps every level twofold, so no band's spins are split.", "The remaining notes are on the crystal's structure and ground state.", "The gap in r²SCAN+rVV10 is typically 20 to 30% too narrow, by our tests."], "values": {"r²SCAN_gap_without_the_coupling_eV": 2.27, "r²SCAN_gap_with_the_coupling_eV": 2.26, "valence_top_at": "Γ", "conduction_bottom_at": "Γ", "valence_spin_splitting_meV": 0, "valence_spin_splitting_coefficient_α_eV_Å": 0, "conduction_spin_splitting_meV": 0, "conduction_spin_splitting_coefficient_α_eV_Å": 0}, "structure": {"cell": {"a": 7.257, "b": 4.291, "c": 7.363, "beta": 108.87}, "sites": [["Na", "1a", 0, 0, 0], ["Sr", "1f", 0, 0.5, 0.5], ["Sr", "1g", 0.5, 0, 0.5], ["Ac", "1e", 0.5, 0.5, 0], ["S", "2m", 0.2508, 0, 0.7528], ["S", "2n", 0.256, 0.5, 0.2528]], "relaxed_in": "r²SCAN+rVV10", "starting_structure": "a calculated one from the Alexandria database"}, "ground_state": {"method": "r²SCAN+rVV10", "program": "dft", "energy_above_hull_meV_per_atom": 21, "magnetic_order": "none"}, "notes_on_the_results": {"notes": ["Without the coupling, neither edge is a threefold level that lies clear of the other bands, so no split-off energy is given."]}, "run_times": {"this_property": ["r²SCAN single point, 2 runs (8 atoms): 20 s (48 k-points) and 37 s (180 k-points) on 4 vCPUs (Intel Xeon).", "r²SCAN single point with band energies, 3 runs (8 atoms, 48 k-points): from 13 s (bands at 16 k-points) to 43 s (bands at 111 k-points) on 4 vCPUs (Intel Xeon), summing to 78 s.", "r²SCAN+SOC single point with band energies (8 atoms, 48 k-points, with a search for the band edges over many further k-points): 2.5 min on 16 vCPUs (Intel Xeon).", "Together these used 48 vCPU-minutes."]}}